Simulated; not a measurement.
{"formula": "TiVMnCo", "space_group": "P4mm", "property": "plasma frequency and Fermi velocity", "method": {"name": "r²SCAN", "program": "The DFT code and BoltzTraP2 26.3.1", "known_error": "In our tests on 28 metals, its plasma frequencies missed the measured ones by 13% in the median and were mostly too high, most of all in the magnets Fe and FeSn, at 1.7 and 2.6 times the measured."}, "notes": ["BoltzTraP2 interpolated the bands from 6080 irreducible k-points. The sums over the Fermi surface are at 300 K, without spin–orbit coupling. The plasma frequency is Drude's, unscreened. All electrons are taken to have one mean free path λ, which isn't calculated. Correlations that make electrons heavier are left out.", "These are the figures of the magnetic order that is given, and can change much with that order.", "The remaining notes are on the crystal's structure and ground state.", "r²SCAN puts the magnetic metals Cr, Fe and Co too low in energy beside many of their compounds, so one that has been made can seem unstable, most of all where that element is among its competing phases.", "r²SCAN can give a metal moments that are too large, or that the real one lacks, and can choose the wrong order."], "values": {"plasma_frequency_eV": 3.56, "rms_fermi_velocity_1e5_m_per_s": 2.76, "resistivity_times_mean_free_path_1e-16_ohm_m2": 12.6, "lowest_plasma_frequency_eV": 3.46, "highest_plasma_frequency_eV": 3.75, "resistivity_times_mean_free_path_along_best_axis_1e-16_ohm_m2": 11.5, "resistivity_times_mean_free_path_along_worst_axis_1e-16_ohm_m2": 13.2, "spin_polarisation_of_current_percent": 36}, "structure": {"cell": {"a": 2.925, "c": 5.809}, "sites": [["Ti", "1a", 0, 0, 0], ["V", "1a", 0, 0, 0.4907], ["Mn", "1b", 0.5, 0.5, 0.2612], ["Co", "1b", 0.5, 0.5, 0.7416]], "relaxed_in": "r²SCAN", "starting_structure": "a calculated one from the Alexandria database"}, "ground_state": {"method": "r²SCAN", "program": "dft", "energy_above_hull_meV_per_atom": 112, "magnetic_order": "ferrimagnetic"}, "notes_on_the_results": {"notes": ["The plasma frequency is 3.46 eV in the ab plane and 3.75 along c, with a root mean square of 3.56.", "The resistivity times λ is 13.2 × 10⁻¹⁶ Ω m² in the ab plane and 11.5 along c, with a harmonic mean of 12.6.", "The mean plasma frequency is 2.94 eV for the majority spin and 2.01 eV for the minority spin, which add in squares. In these sums the two spins have 0.71 and 0.08 states per eV and atom, with root-mean-square velocities of 2.41 and 4.78 × 10⁵ m/s. With one relaxation time, the current's spin polarisation is 36%, in favour of the majority spin."]}, "run_times": {"this_property": ["r²SCAN single point with band energies (4 atoms, 4,096 k-points, bands at 147 k-points, spin-polarised): 36 s on 4 vCPUs (AMD EPYC).", "r²SCAN single point with band energies, 15 runs (4 atoms, 4,096 k-points, spin-polarised): from 14 s (bands at 770 k-points) to 25 s (bands at 1,013 k-points) on 16 vCPUs, summing to 4.8 min.", "BoltzTraP2, band interpolation and Boltzmann transport, 4 runs (4 atoms, 8 bands): from 8 s (147 irreducible k-points) to 42 s (2,312 irreducible k-points) on 4 vCPUs (AMD EPYC), summing to 70 s.", "BoltzTraP2, band interpolation and Boltzmann transport (4 atoms, 8 bands, 6,080 irreducible k-points): 2.9 min on 32 vCPUs (AMD EPYC).", "Together these used 3.0 vCPU-hours."]}}